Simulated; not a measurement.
{"formula": "Er2CdS4", "space_group": "Fd-3m", "property": "band gap", "method": {"name": "HSE06, without phonons or spin–orbit coupling", "program": "our DFT code", "known_error": "In our tests on six semiconductors with 4f electrons in the core, HSE06's gap was narrower than the measured one, mostly an edge of absorption, by 0.35 eV on average and by up to 0.6."}, "notes": ["Real 4f levels can lie within the gap, and absorb light below it.", "The remaining notes are on the crystal's structure and ground state.", "Er is calculated as trivalent, with its 4f electrons held in the core, so their moment and levels are left out. Its PAW file is pslibrary's, regenerated with an added f projector that was set by agreement with VASP."], "caution": "The crystal's structure or ground state is in some doubt; see the notes after the results.", "values": {"band_gap_eV": 2.1, "gap_type": "direct", "valence_top_at": "Γ", "conduction_bottom_at": "Γ", "least_direct_gap_eV": 2.1}, "measured": ["Measured: band gap 1.8 eV (spinel).", "Measured: optical gap 1.8 eV (spinel, approximate, optical absorption)."], "structure": {"origin_choice": 2, "cell": {"a": 11.155}, "sites": [["Er", "16c", 0, 0, 0], ["Cd", "8b", 0.375, 0.375, 0.375], ["S", "32e", 0.2425, 0.2425, 0.2425]], "relaxed_in": "r²SCAN", "starting_structure": "a measured one from the Crystallography Open Database"}, "ground_state": {"method": "r²SCAN", "program": "our DFT code", "energy_above_hull_meV_per_atom": 0, "band_gap_eV": 1.58, "magnetic_order_without_4f_moments": "none"}, "notes_on_the_results": {"notes": ["The remaining notes are on the crystal's structure and ground state.", "Learned potentials relaxed some other structures of this formula and put them higher, and DFT didn't calculate them, so one may still be lower."]}, "run_times": {"this_property": ["Our DFT code, HSE06 single point with band energies (14 atoms, 3×3×3 k-mesh, bands at 1 k-point): 45 s on 16 vCPUs (AMD EPYC)."]}}